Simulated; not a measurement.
{"formula": "BaCa2LaCo", "space_group": "P4/mmm", "property": "orbital make-up of the electronic states", "method": {"name": "r²SCAN, with Löwdin's projections of the states", "program": "our DFT code", "known_error": "In our tests on 61 crystals, our DFT code and VASP agreed within 0.05 eV on a centre and 1 point on a share nine times in ten, but another choice of orbitals often changes a share by 10 to 60% of itself, and typically moves a centre by 0.1 eV, or by 0.3 for an early metal's d and 0.7 for a metal's p."}, "notes": ["Our DFT code projects the states on free atoms' orbitals, made orthogonal by Löwdin's method, and our own script averages over energy, so counts and shares are approximate.", "A shell's centre is the mean energy of the middle 80% of its filled states, over all its element's atoms, and its marks are the means around their 10% and 90% points. Its count includes its share of the bonds, so a formally empty shell has one too.", "Energies are from the Fermi level, and states are counted down to −12 eV, or −17 for Ba 5p and La 5d. A shell may have gaps between its marks, so its centre is a mean and needn't be a level. Weight in a distant band can pull a mark far out, and the centre too.", "Densities of states are of both spins, and are converged to about 5%, except beside narrow peaks and in dips. Those at the Fermi level are averaged over about 0.1 eV, so beside a steep edge they take in its tail.", "The rest of the states lies in shells that aren't named, such as most elements' outer s, or in no orbital, as between the atoms. Most metals' empty p shells aren't projected on, so their neighbours' counts and shares take in part of that weight.", "The empty d shells of Ba and Ca are projected on for the shares, and not for the counts.", "The d shells of Ba, Ca and La are wide enough to take in part of the neighbours' states, so their weight in the filled states and at the Fermi level can be too high.", "The f shell of La is empty in the free atom, so its count is mixed in from other states, and its weight in the filled states and at the Fermi level depends much on the projection.", "These states are calculated without spin–orbit coupling, which would split Ba 5p.", "The remaining notes are on the crystal's structure and ground state.", "r²SCAN puts the magnetic metals Cr, Fe and Co too low in energy beside many of their compounds, so one that has been made can seem unstable, most of all where that element is among its competing phases.", "r²SCAN can give a metal moments that are too large, or that the real one lacks, and can choose the wrong order."], "caution": "The crystal's structure or ground state is in some doubt; see the notes after the results.", "structure": {"cell": {"a": 5.95, "c": 5.264}, "sites": [["Ba", "1a", 0, 0, 0], ["Ca", "2e", 0, 0.5, 0.5], ["La", "1c", 0.5, 0.5, 0], ["Co", "1d", 0.5, 0.5, 0.5]], "relaxed_in": "r²SCAN", "starting_structure": "a calculated one from the Alexandria database"}, "values": {"filled_shells": {"Ba 5p": {"electrons_per_atom": 6.0, "centre_eV": -14.46, "lower_mark_eV": -14.5, "upper_mark_eV": -14.4}, "La 5d": {"electrons_per_atom": 2.8, "centre_eV": -1.12, "lower_mark_eV": -2.3, "upper_mark_eV": -0.3}, "La 4f": {"electrons_per_atom": 0.2, "centre_eV": -0.88, "lower_mark_eV": -2.0, "upper_mark_eV": -0.2}, "Co 3d": {"electrons_per_atom": 8.0, "centre_eV": -1.53, "lower_mark_eV": -2.2, "upper_mark_eV": -0.7}}, "states_at_the_fermi_level_per_eV_per_atom": 0.55, "mean_states_per_eV_per_atom_in_ranges_from_the_fermi_level": {"−1.5 to 0 eV": 1.38, "−0.3 to 0 eV": 0.83, "0 to 0.3 eV": 0.48, "0 to 1.5 eV": 1.13}, "shares_at_the_fermi_level_percent": {"Ba 5d": 27, "La 5d": 21, "Ca 3d": 20, "Co 3d": 8, "La 4f": 1, "the rest": 23}, "states_at_the_fermi_level_per_eV_per_atom_of_its_element": {"Ba 5d": 0.74, "Ca 3d": 0.27, "La 5d": 0.57, "La 4f": 0.041, "Co 3d": 0.23}}, "ground_state": {"method": "r²SCAN", "program": "our DFT code", "energy_above_hull_meV_per_atom": 121, "magnetic_order": "ferrimagnetic", "kind_of_order_is_decided_in_this_method": false}, "notes_on_the_results": {"notes": ["Within 1.5 eV of the Fermi level the density of states, per eV and atom and averaged over about 0.1 eV, is highest (2.15) at +1.45 eV. Within 1.5 eV of the Fermi level it is lowest (0.46) at +0.10 eV.", "The remaining notes are on the crystal's structure and ground state.", "The magnetic order is undecided, since the lowest states are too close to rank with confidence.", "In its magnetic order, a distortion shifts atoms by up to 0.02 Å, which is averaged out in the structure that is given."]}, "run_times": {"this_property": ["Our DFT code, r²SCAN single point with density of states, 4 runs (10 atoms, 847-point k-mesh for the density of states, spin-polarised): from 88 s (405 k-points) to 2.9 min (144 k-points) on 16 vCPUs (AMD EPYC), summing to 8.7 min.", "Of these, the runs added for the analysis of the shells (methods run: r²SCAN) used 63 vCPU-minutes.", "Of these, the runs added for the analysis of the Fermi level (methods run: r²SCAN) used 77 vCPU-minutes.", "A calculation may also rest on runs that weren't added for it."]}}